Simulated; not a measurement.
{"step": "CH2OH* → CH2* + OH*", "face": "TiN(100)", "about": "Part of a network of reactions for the thermal atomic layer deposition of TiN on itself. The slab was cut from the crystal at rev-vdW-DF2's lattice (a = 4.230 Å), and is 6.4 Å thick, with its lowest 50% of atoms held and N and Ti outermost. In rev-vdW-DF2 it had the lowest surface energy of 6 endings with the film's own formula, of 6 low-index faces that aren't polar, each in its smallest cell. In rev-vdW-DF2's tests of this slab with Cl, CO and an adatom, a finer k-mesh than the energies' moved an energy of adsorption by up to 0.03 eV (1.4%), a wider cell (where the site was the same) by 0.010 eV (0.5%), and more held layers by 0.12 eV (6.2%), where the percentages are of those energies' mean size. Its low work function can bring the program's warning of density in the vacuum, but 7.5 Å more vacuum moved the energies of NH₃, NH₂ and Br by under 0.001 eV (0.1% of their binding). Vibrations are taken on a rigid slab, so by the reduced mass the stretch of a bond to one of its N, other than H's, can be a quarter or more too low.", "method": "Plane-wave PAW DFT in our DFT code. rev-vdW-DF2 made the structures and vibrations, from starts that learned potentials proposed, and r²SCAN+rVV10, optB88-vdW and RPBE are single points on those structures. optB88-vdW is close kin to rev-vdW-DF2, so their agreement shows little, and RPBE has no dispersion, so it binds large fragments too weakly. A star marks what is adsorbed. Each fragment is alone in its cell on a clean face, where a film that grows is crowded and rough. Energies are electronic, with no zero-point energy unless they say so. The slab is Ti48N48, with its lowest 48 atoms held, in a cell of 1.07 nm² by 22.5 Å, with a dipole correction. Its k-mesh is 2×2 shifted for structures and 3×3 for energies, which are extrapolated from a Gaussian smearing of 0.2 eV. Each energy had a search for lower electronic states. rev-vdW-DF2's also tested for a magnet, and the other methods have spin only where it found one. Wavenumbers are with the slab held still, so by the reduced mass the stretch of a bond to one of its atoms is too low, by up to about half where that atom is much the lighter. Reactants and products are each at their lowest found, and apart, from runs that aren't among those timed here. Atoms count as bonded within 1.22 times the sum of their covalent radii plus 0.1 Å, and hollows of different stacking aren't told apart.", "search": "The learned potential PET-MAD began 18 scans and 40 guesses with the bonds half made, and refined the lowest, which it also tried at 24 other places. Another learned potential climbed from 32 copies of the lowest tops. DFT tried 2 of the lowest paths, and a lower one may exist. Moves between sites and conformers are taken to be faster than the step. One calculator jumped between all these structures, which is the likely cause of any warning on its trajectory's energy.", "known_errors": ["Against 15 barriers of small molecules on Ru, Rh, Ir and NiAl, derived from measurements (three are those of functionals that match molecular beams, one of them RPBE), the mean absolute error was 0.41 eV (46% of the mean size) in rev-vdW-DF2, 0.50 (55%) in r²SCAN+rVV10, 0.35 (39%) in optB88-vdW and 0.16 (18%) in RPBE. On average rev-vdW-DF2 put the 7 from the gas 0.56 eV (77%) too low, the 5 splittings on the surface 0.29 eV (31%) too low and the 3 recombinations 0.28 eV (22%) too high. In rev-vdW-DF2, 29 differences between them of over 0.2 eV (0.87 on average) were 58% off, and 86% had the right sign. So rev-vdW-DF2 missed our pass mark (0.2 eV and 25%, with differences under 50% off and 85% right in sign). RPBE met it. Trends between faces are barely tested. No measured case had a halogen, a precursor or a large ligand, or was on Mo or a silicide.", "A random 162 steps were searched again on PET-MAD alone, about three times as hard and from another seed. In rev-vdW-DF2 its top was over 0.1 eV lower (about 14% of a typical barrier) in 24, and that much higher in 11. Only 10 of the lower ones were converged saddles that lead to the products, and those were at most 0.5 eV lower.", "As a test of the program alone, VASP made r²SCAN+rVV10 single points on the same structures for 1099 steps of smaller fragments without spin. Its barriers differed from our DFT code's by a mean 0.004 eV (0.6% of their mean size), and by at most 0.03."], "outcome": "The top is a saddle that was converged on DFT's forces, with a negative curvature along its mode. DFT relaxations from its two sides gave the structures before and after it. Those could stop at 0.05 eV/Å, so either may be a shelf and no true minimum.", "top_above_the_reactants_eV": {"rev-vdW-DF2": 0.79, "r²SCAN+rVV10": 0.72, "optB88-vdW": 0.71, "RPBE": 0.74, "range": "0.08 eV, 11% of their mean size (0.08 eV without RPBE)"}, "reaction_energy_eV": {"rev-vdW-DF2": -0.23, "r²SCAN+rVV10": -0.27, "optB88-vdW": -0.21, "RPBE": -0.18, "range": "0.09 eV, 40% of their mean size (0.06 eV without RPBE)", "signs": "agree"}, "rates": {"about": "By transition-state theory, at kT/h over the highest in free energy of the top and the two sides, with no tunnelling, diffusion or count of equivalent paths. Where two fragments meet, a constant is per site, and is to be multiplied by both coverages. The adsorbate's atoms vibrate harmonically on a rigid slab, with imaginary modes and those under 50 cm⁻¹ raised to that, which understates the entropy of what is loosely bound.", "°C": [200, 300, 400], "forward": {"rev-vdW-DF2_zero_point_change_to_the_top_eV": -0.12, "rev-vdW-DF2_prefactor_over_the_top_at_300_°C_per_s": "1.4e+13", "log10_rate_constant_per_s": {"rev-vdW-DF2": [5.9, 7.3, 8.2], "r²SCAN+rVV10": [6.7, 7.9, 8.7], "optB88-vdW": [6.8, 8.0, 8.8], "RPBE": [6.5, 7.7, 8.6], "range": [0.9, 0.7, 0.6], "range_without_RPBE": [0.9, 0.7, 0.6]}}, "backward": {"rev-vdW-DF2_zero_point_change_to_the_top_eV": -0.04, "rev-vdW-DF2_prefactor_over_the_top_at_300_°C_per_s": "3.2e+12", "log10_rate_constant_per_s": {"rev-vdW-DF2": [1.9, 3.8, 5.1], "r²SCAN+rVV10": [2.3, 4.1, 5.4], "optB88-vdW": [3.0, 4.7, 5.9], "RPBE": [3.0, 4.7, 5.9], "range": [1.1, 0.9, 0.8], "range_without_RPBE": [1.1, 0.9, 0.8]}}}, "in_rev-vdW-DF2": {"apart": {"CH2OH*": "C to 1 Ti; O to 1 Ti", "CH2*": "C to 1 N and 1 Ti", "OH*": "O to 1 Ti"}, "along_the_path": {"before": {"eV_against_the_top_on_the_structures_mesh": -0.83, "parting_C1–O4_Å": 1.5, "bonded": "C to 1 Ti; O to 1 Ti"}, "top": {"eV_against_the_top_on_the_structures_mesh": 0.0, "parting_C1–O4_Å": 2.24, "bonded": "C to 1 Ti; O to 1 Ti"}, "after": {"eV_against_the_top_on_the_structures_mesh": -0.59, "parting_C1–O4_Å": 3.09, "bonded": "C to 1 Ti; O to 1 Ti"}}, "at_the_top": {"bonds_to_the_slab_Å": {"C1–Ti(s)": [2.1], "O4–Ti(s)": [1.97]}, "own_bonds_Å": {"C1–H2": 1.1, "C1–H3": 1.1, "O4–H5": 0.97}, "bader_charge_e": -0.88, "bader_charges_e": {"C1": -0.33, "H2": 0.01, "H3": -0.01, "O4": -1.07, "H5": 0.52}, "work_function_eV": {"clean": 3.17, "with_it": 3.48}, "d_band_centre_of_the_bonded_atoms_when_clean_eV": 0.79, "moment_of_the_cell_μB": 0.29, "largest_move_of_a_slab_atom_Å": 0.24, "wavenumbers_cm-1": "295i 139 156 163 365 408 451 491 564 592 844 1323 2941 3025 3688", "structure_Å": "C1 0.00 0.00 2.12; H2 0.71 -0.55 2.76; H3 -0.78 0.45 2.75; O4 -1.18 -1.90 2.03; H5 -1.96 -1.71 2.58; Ti(s) 0.25 0.39 0.07; Ti(s) -1.40 -2.10 0.09"}}, "run_times": ["a search for a fragment's poses with the learned potential PET-MAD (101 atoms): 297 s on 16 vCPUs (Intel Xeon).", "a search for a step's saddles with the learned potential PET-MAD (101 atoms): 894 s on 16 vCPUs (Intel Xeon).", "rev-vdW-DF2 search for a saddle and its ends in our DFT code, with the learned potential PET-MAD choosing the steps (101 atoms): 811 s on 16 vCPUs (AMD EPYC).", "rev-vdW-DF2 relaxation of a slab in our DFT code (96 atoms): 72 s on 16 vCPUs (Intel Xeon).", "rev-vdW-DF2 single point on a slab in our DFT code, with a search for lower electronic states, 3 runs (96 to 101 atoms): 50 to 547 s each on 16 vCPUs (AMD EPYC, Intel Xeon).", "r²SCAN+rVV10 single point on a slab in our DFT code, with a search for lower electronic states (96 atoms): 131 s on 16 vCPUs (AMD EPYC).", "optB88-vdW single point on a slab in our DFT code, with a search for lower electronic states (96 atoms): 105 s on 16 vCPUs (Intel Xeon).", "RPBE single point on a slab in our DFT code, with a search for lower electronic states (96 atoms): 47 s on 16 vCPUs (Intel Xeon).", "searches for saddles and their ends with a learned potential, and not DFT (101 atoms): 22 s on one shared H100.", "r²SCAN+rVV10 single point on a slab in our DFT code, with a search for lower electronic states (101 atoms): 556 s on 32 vCPUs (Intel Xeon).", "optB88-vdW single point on a slab in our DFT code, with a search for lower electronic states (101 atoms): 1,343 s on 32 vCPUs (Intel Xeon).", "RPBE single point on a slab in our DFT code, with a search for lower electronic states (101 atoms): 488 s on 32 vCPUs (Intel Xeon).", "rev-vdW-DF2 force constants of an adsorbate by finite differences in our DFT code (101 atoms): 539 s on 16 vCPUs (AMD EPYC)."]}